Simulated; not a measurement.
{"formula": "BiInSe3", "space_group": "R3m", "property": "surface energy and band edges", "of": {"face": "(0 0 0 1)", "terminations": ["Se, with In at 1.31 Å beneath it as cut", "Se, with Bi at 1.59 Å beneath it as cut"]}, "method": {"name": "r²SCAN+rVV10 on a slab", "program": "dft"}, "notes": ["The cut breaks no bond between nearest neighbours.", "The slab's two sides differ, so its energy and stress are their means, and any pair of numbers is in the order of the terminations.", "The slab is bare and stoichiometric. A learned potential (PET-OMat) chose its cut.", "The values leave out spin–orbit coupling.", "The remaining notes are on the crystal's structure and ground state.", "The ground state's two gaps alone don't show whether spin–orbit coupling has inverted the bands.", "Without spin–orbit coupling, the gap in r²SCAN+rVV10 of a compound of Pb, Bi or Po can be far wider than the real one, as it is in PbTe and Bi₂Te₃.", "With spin–orbit coupling a gap in r²SCAN+rVV10 is usually too narrow, unless the bands are inverted, so it needn't be nearer the real one than the gap without."], "caution": "Some of these results are doubtful; see the notes after them.", "structure": {"cell": {"a": 4.046, "c": 28.743}, "sites": [["Bi", "3a", 0, 0, 0], ["In", "3a", 0, 0, 0.2021], ["Se", "3a", 0, 0, 0.3886], ["Se", "3a", 0, 0, 0.5968], ["Se", "3a", 0, 0, 0.8232]], "relaxed_in": "r²SCAN+rVV10", "starting_structure": "a calculated one from the Materials Project", "slab": {"atoms": 15, "thickness_A": 28.7, "surface_cell": {"a": 4.05, "b": 4.05, "gamma": 120.0}}}, "values": {"mean_surface_energy_J_per_m2": null, "ionisation_energy_eV": null, "electron_affinity_eV": null}, "ground_state": {"method": "r²SCAN+rVV10", "program": "dft", "energy_above_hull_meV_per_atom": 4, "magnetic_order": "none"}, "notes_on_the_results": {"notes": ["As cut, the slab has an electric field inside, from a polar cut or from charge that passes between its sides, and it wasn't relaxed. Another termination of this face needn't have one. Such a field tilts a slab's levels, and makes its energy depend on its thickness. So its figures are unreliable, and none is given as a value."], "on_the_method": {"known_error": "None applies, since it gives no value."}}, "run_times": {"this_property": ["The learned potential PET-OMat, first guess at the structure, which DFT may not use (5 atoms): 10 s on 4 vCPUs (Intel Xeon).", "The learned potential PET-OMat, screening and relaxations of candidate slabs (at most 128 atoms, 13 faces): 2.2 min on 16 vCPUs (AMD EPYC).", "r²SCAN+rVV10 single point, 2 runs: 8 s (5 atoms, 75 k-points) and 14 s (15 atoms, 25 k-points, cell with vacuum) on 4 vCPUs (AMD EPYC).", "r²SCAN+rVV10 single point with band energies, 2 runs (5 atoms, bands at 1 k-point): 6 s (50 k-points) and 8 s (121 k-points) on 4 vCPUs (AMD EPYC).", "HSE06 single point with band energies (5 atoms, 121 k-points, bands at 7 k-points): 35 s on 16 vCPUs (AMD EPYC).", "Together these used 48 vCPU-minutes."]}}